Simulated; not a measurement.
{"formula": "TiFeRuSi", "space_group": "F-43m", "property": "point defect", "of": {"defect": "Ga on Si's site"}, "method": {"name": "r²SCAN supercell at one k-point, searched from several starting structures in PBEsol, corrected for its size, and set against HSE06's band edges", "program": "VASP 6.6.1, with our DFT code for the band edges and the permittivity, and pydefect 0.10.1 for the correction", "known_error": "Twenty-four acceptors' levels were 0.26 eV from measured ones on average, and mostly too deep; formation energies were 0.5 eV off for Schottky and Frenkel pairs, nearly all in halides, and a like calculation of neutral oxygen vacancies was 0.8 eV off."}, "notes": ["Charges from +1 to −1 were calculated, in a supercell of 64 atoms whose images lie 10.1 Å apart. There, at one mean-value k-point, away from Γ, VASP relaxed seven defect structures with PBEsol, and then, with r²SCAN, the best at each charge that the defect held. A relaxation stops, often at its first step in the second functional, once it is predicted to gain under 4 meV more in the first or 8 meV in the second, and that gain is counted. One that runs out of steps may have up to 50 meV left. The size correction (after Kumagai and Oba) uses a static permittivity of 52.", "This method can miss carriers that trap themselves on low-spin Co in its oxides, so it may miss one on Fe and Ru here, and a shallow level may in truth be deep.", "Only the nearest neighbours are listed, so longer bonds may be left out. HSE06 may make the gap of a non-magnetic compound of Fe far too wide, as it does pyrite's by over 1 eV, so levels may lie nearer one edge or both than is given. The edges' error also passes into the formation energies of charged states, and of those with a shallow or localised carrier.", "The remaining notes are on the crystal's structure and ground state.", "r²SCAN puts the magnetic metals Cr, Fe and Co too low in energy beside many of their compounds, so one that has been made can seem unstable, most of all where that element is among its competing phases.", "In an intermetallic compound, boride, carbide or silicide of a transition metal, the gap in r²SCAN can be too wide as well as too narrow."], "caution": "Some of these results are doubtful; see the notes after them.", "structure": {"cell": {"a": 5.821}, "sites": [["Ti", "4a", 0, 0, 0], ["Fe", "4c", 0.25, 0.25, 0.25], ["Ru", "4d", 0.75, 0.75, 0.75], ["Si", "4b", 0.5, 0.5, 0.5]], "relaxed_in": "r²SCAN", "starting_structure": "a calculated one from the Open Quantum Materials Database"}, "values": {"host_band_gap_eV": 1.37, "stable_charges": [0, -1], "transition_levels": [{"charges": "0/-1", "above_valence_band_eV": 0.0, "below_conduction_band_eV": 1.37, "kind": "shallow acceptor"}], "formation_energy_with_fermi_level_at_valence_band_top_eV": {"0": 0.38, "-1": 0.38}, "formation_energy_with_fermi_level_in_mid_gap_eV": -0.3, "growth_for_these_energies": {"favours_the_defect": "most", "chemical_potentials_from_elements_at_0_K_eV": {"Ga": -0.35, "Si": -1.24}, "in_equilibrium_with": ["the phases into which the crystal would decompose, in its place", "solid Fe₂TiSi from the Materials Project", "solid Fe₃Ga from the Materials Project", "solid TiGa₂ from the Materials Project", "solid Ti₂Fe₃Si (structure by analogy)"]}}, "ground_state": {"method": "r²SCAN", "program": "our DFT code", "energy_above_hull_meV_per_atom": 39, "magnetic_order": "none"}, "notes_on_the_results": {"notes": ["Aligned by the mean electrostatic potential, HSE06's valence-band top lies 0.40 eV below r²SCAN's, and its conduction-band bottom 0.37 eV above r²SCAN's, whose gap is 0.61 eV with the supercell's settings. Unless it is said below, a deep level stays put while those edges move, so its depth changes by that edge's shift.", "The level (0/−1) is shallow: no deeper state of its hole was found by a search that began in PBEsol, and a hydrogen-like model with a calculated band mass of 0.43 free-electron masses binds it by under 0.01 eV.", "At a charge of −1, it has 4 Fe at 2.56 Å, 4 Ru at 2.56 Å and 6 Ti at 2.90 Å, where Si had 4 Fe at 2.52 Å, 4 Ru at 2.52 Å and 6 Ti at 2.91 Å.", "These energies put the crystal 39 meV per atom above its competing phases of other formulas, so it is taken as level with them, which narrows the chemical potentials' range or fixes them.", "With the Fermi level less than 0.99 eV below the conduction-band bottom its energy is below zero, so it would form until it had pushed the Fermi level back."]}, "run_times": {"this_property": ["Our DFT code, r²SCAN single point (4 atoms, 6×6×6 k-mesh): 5 s on 4 vCPUs (AMD EPYC).", "Our DFT code, HSE06 single point with band energies (4 atoms, 7×7×7 k-mesh, bands at 2 k-points): 20 s on 16 vCPUs (AMD EPYC).", "Our DFT code, r²SCAN single point with band energies (4 atoms, 7×7×7 k-mesh, bands at 4 k-points): 5 s on 4 vCPUs (AMD EPYC).", "Our DFT code, r²SCAN DFPT Γ-point phonons, permittivity and Born charges with their ground state (4 atoms, 9×9×9 k-mesh, further k-points of its own for the field's response): 31 s on 4 vCPUs (AMD EPYC).", "pydefect, finite-size charge corrections, 6 runs: 2 to 3 s each on 4 vCPUs (AMD EPYC), summing to 14 s.", "Its runs, timed or not, include those on the perfect crystal, and any on an element, but not those behind its hull of competing phases."]}}